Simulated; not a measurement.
{"formula": "ZrV6P4", "space_group": "P-6m2", "property": "magnetic ground state among collinear orders", "method": {"name": "r²SCAN", "program": "dft", "known_error": "On metals of V to Ni other than oxides and halides in our tests, it told rightly whether a magnet has a net moment or is an antiferromagnet in 82 of 96, made strong magnets' net moments 14% too large on average, and gave moments to 13 of 22 that have no magnetic order. Its competing phases and elements may have used any of our builds. Put on one zero, their energies agreed within 0.13 meV per atom in nine of ten, but about one magnetic run in fifty ended in another state."}, "notes": ["The moments are spins alone, and a site's is that within a sphere whose radius is about 0.4 of its atom's shortest bond.", "A label such as V1 counts that element's sites, in the structure's order.", "Moments that are too large can reverse the polarisation's sign, as they do in iron.", "In our tests r²SCAN made most magnetic metals' net moments too large, a few by over half. A weak moment can be several times too large, and even a large one may not be real."], "caution": "Some of these results are doubtful; see the notes after them.", "values": {"magnetic_order": "ferrimagnetic", "kind_of_order_is_decided_in_this_method": true, "net_moment_μB_per_formula_unit": 2.28, "magnetisation_T": 0.18, "site_moments_μB": {"Zr": 0.12, "V1": -0.39, "V2": 0.89, "P2": 0.03}, "spin_polarisation_at_fermi_level_percent": -27, "list_of_orders": [{"order": "the ground state's order (spins opposed in all of the V1–V2 pairs at 2.75 Å, none of the V1–V1 pairs at 2.93 Å and none of the V2–V2 pairs at 3.29 Å)", "energy_meV_per_magnetic_atom": 0}, {"order": "spins opposed in all of the V1–V2 pairs at 2.75 Å, 2/3 of the V1–V1 pairs at 2.93 Å and none of the V2–V2 pairs at 3.29 Å (0.3 to 0.6 μB on V)", "energy_meV_per_magnetic_atom": 29}, {"order": "spins opposed in all of the V2–V2 pairs at 3.29 Å (0.3 μB on only half of the V)", "energy_meV_per_magnetic_atom": 48}]}, "structure": {"cell": {"a": 7.257, "c": 3.286}, "sites": [["Zr", "1a", 0, 0, 0], ["V", "3j", 0.5323, 0.4677, 0], ["V", "3k", 0.2019, 0.7981, 0.5], ["P", "1c", "1/3", "2/3", 0], ["P", "3k", 0.819, 0.181, 0.5]], "relaxed_in": "r²SCAN", "starting_structure": "a calculated one, made by putting other elements into a structure from the Materials Project or the Crystallography Open Database and relaxing it with the learned potential PET-OMat"}, "ground_state": {"method": "r²SCAN", "program": "dft", "energy_above_hull_meV_per_atom": 48}, "notes_on_the_results": {"notes": ["By their coarse meshes of k-points, the list's energies can be several meV off.", "The polarisation is averaged over about 0.1 eV, and is negative since it favours the minority spin.", "This is the lowest state found from 16 collinear starts. The list's distances and energies, per magnetic atom, are from rougher runs with fewer k-points, on the structure relaxed from parallel spins. Some spins of a parallel start turned over by themselves, so there is no relaxed parallel state to compare with. The list leaves out the state without moments, which lies at +49. The atoms that count as magnetic here are half of the V."]}}